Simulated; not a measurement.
{"material": "amorphous Hf₈₃Pb₁₂Si₅ oxide", "family": "optical oxide films and glasses", "design": {"base": "Hf", "second": "Si", "second_percent": 5, "third": "Pb", "third_percent": 12, "fourth": null, "fourth_percent": 0}, "nominal_atomic_percent": {"Hf": 28.82, "O": 65.28, "Pb": 4.17, "Si": 1.74}, "method": "One cell of this glass, which learned potentials quenched from the melt and DFT then relaxed. One cell's values scatter about the glass's. Springs kept the hot anions from pairing. So fast a quench leaves more disorder than a real glass has, and the composition may really crystallise or unmix. VASP then calculated the cells in r²SCAN+rVV10 at one k-point, without spin. A cell counts as relaxed if no force is over 0.15 eV/Å. A learned potential proposes how the ions follow a strain or a field, and directions in which it slides are pinned. That can leave one cell's modulus a fifth too high. The moduli are Voigt's averages, an upper bound. Neighbours are counted within 1.32 times the cation's usual distance to its three nearest anions, and their means are over the cations. The mean bond length averages each kind of bond's median. The formation energy is from the elements' crystals and molecules, whose runs had their own cutoff and k-meshes, with no correction. The electrons' responses are plain r²SCAN's. The spectrum is of independent electrons on a finer mesh, with the empty bands raised by HSE06's shift. Tauc's line is fitted where α is 30,000 to 200,000 per cm, and no gap is given where it ends well below the cells' lowest transitions. The index is at 633 nm, from ε∞ in a finite field, with that spectrum's dispersion.", "check_against_measurements": {"summary": "Against measurements on dense films and bulk glasses of oxides and oxynitrides, this method's mean error, and its root-mean-square error in a change, were: density 1% low and 5% (45 cases); Young's modulus 18% low and 21% (29 cases); index 1% high and 3% (34 cases); dielectric constant κ 3% low and 37% (76 cases); Tauc gap 13% low and 23% (31 cases, and 1 with no value). Over amorphous materials of all sorts, they were 1% high and 2% for 50 bond lengths, and 1% high and 13% for 53 coordination numbers. No formation energy or thermal conductivity was compared.", "properties": {"density": {"bar": "met", "least_change_taken_as_resolved": "12%"}, "Young's modulus": {"bar": "missed, with an error in a change of 21% (23% among films), against a bar of 11% and 64% for predicting no change", "least_change_taken_as_resolved": "26%"}, "refractive index": {"bar": "missed, with an error in a change of 4.1% among films, against a bar of 3.5% and 19% for predicting no change", "least_change_taken_as_resolved": "7%"}, "dielectric constant κ": {"bar": "missed, with an error in a change of 37% (45% among films), against a bar of 15% and 90% for predicting no change", "least_change_taken_as_resolved": "57%"}, "Tauc gap": {"bar": "missed, with an error in a change of 23%, against a bar of 9% and 39% for predicting no change", "least_change_taken_as_resolved": "26%"}, "mean bond length": {"bar": "missed, with an error in a change of 2.7% among films, against a bar of 2% and 22% for predicting no change", "least_change_taken_as_resolved": "4%"}, "mean coordination number": {"bar": "missed, with an error in a change of 13% (15% among films), against a bar of 10% and 69% for predicting no change", "least_change_taken_as_resolved": "17%"}}}, "atoms_in_the_cell": {"Hf": 29, "O": 66, "Pb": 4, "Si": 2}, "density_g_per_cm3": 8.778, "youngs_modulus_gpa": 135.733, "mean_coordination": 6.029, "mean_bond_length_angstrom": 2.128, "formation_energy_ev_per_atom": -3.485, "static_dielectric_constant": 15.612, "refractive_index": 2.073, "bulk_modulus_gpa": 107.375, "shear_modulus_gpa": 52.638, "electronic_dielectric_constant": 4.158, "hse06_gap_between_levels_at_gamma_ev": 4.817, "failures": [], "structure_from_the_learned_potential": {"cubic_cell_side_angstrom": 11.094, "positions_angstrom": {"Hf": [[2.527, 10.825, 4.028], [0.918, 10.397, 6.966], [7.473, 1.562, 3.469], [6.181, 6.442, 8.595], [3.366, 7.823, 9.328], [9.357, 3.013, 8.556], [4.908, 4.399, 3.221], [4.326, 10.077, 0.574], [7.423, 4.272, 0.392], [7.506, 1.088, 0.348], [2.711, 1.63, 1.459], [10.551, 11.041, 2.083], [3.706, 5.002, 6.322], [1.702, 2.65, 8.728], [4.784, 6.939, 1.324], [6.769, 10.036, 9.279], [3.707, 0.147, 8.728], [6.69, 6.678, 4.921], [10.247, 5.204, 5.419], [5.626, 3.053, 8.804], [1.651, 2.984, 4.915], [6.196, 0.724, 6.551], [9.274, 7.526, 2.615], [7.223, 3.845, 6.009], [9.961, 0.122, 9.703], [10.919, 2.841, 0.405], [3.904, 8.724, 6.147], [10.008, 1.227, 5.528], [6.071, 9.56, 3.563]], "O": [[5.504, 5.033, 5.365], [8.235, 5.264, 4.65], [1.888, 6.39, 8.893], [0.717, 1.785, 1.871], [3.666, 2.312, 8.968], [7.133, 6.062, 6.88], [8.375, 10.211, 10.46], [4.87, 6.791, 10.332], [2.532, 9.324, 8.097], [1.15, 10.281, 2.838], [10.671, 9.738, 8.453], [9.233, 3.776, 10.535], [9.558, 9.386, 2.35], [8.743, 5.954, 1.028], [7.161, 8.122, 8.98], [3.991, 3.11, 1.767], [7.533, 10.503, 7.428], [7.042, 0.054, 2.238], [4.724, 4.797, 8.072], [1.019, 4.978, 4.623], [1.118, 0.913, 5.51], [0.056, 10.501, 0.141], [2.254, 3.5, 6.823], [5.919, 8.473, 5.488], [7.71, 2.681, 1.729], [3.154, 6.81, 5.68], [11.029, 1.935, 9.696], [4.413, 10.72, 6.744], [5.501, 2.609, 6.608], [1.863, 2.885, 10.89], [3.266, 5.808, 1.886], [10.307, 6.904, 4.139], [5.361, 6.459, 3.35], [2.021, 9.471, 5.564], [1.806, 0.746, 8.116], [9.577, 1.203, 0.708], [3.092, 0.356, 10.788], [9.435, 0.939, 3.549], [6.763, 4.907, 9.715], [10.283, 10.307, 5.857], [9.216, 4.133, 6.81], [3.378, 4.089, 4.49], [4.645, 9.546, 9.54], [5.681, 0.816, 8.607], [2.607, 1.727, 3.62], [5.843, 5.128, 1.323], [4.091, 9.449, 4.152], [7.422, 3.124, 7.953], [10.923, 6.276, 7.09], [3.734, 0.005, 2.197], [0.287, 4.197, 8.651], [6.294, 2.639, 10.72], [0.101, 4.759, 0.919], [5.981, 10.956, 11.006], [3.23, 8.34, 0.359], [7.541, 8.038, 3.558], [8.376, 1.405, 9.527], [5.488, 8.793, 1.754], [10.118, 1.399, 7.528], [10.796, 7.308, 1.124], [10.48, 6.316, 9.834], [7.974, 1.867, 5.564], [4.557, 7.495, 7.751], [6.345, 3.197, 3.94], [6.235, 0.199, 4.595], [10.703, 3.071, 4.981]], "Pb": [[8.993, 8.77, 6.965], [3.556, 4.454, 11.08], [0.753, 8.59, 10.662], [1.765, 6.835, 3.687]], "Si": [[0.369, 5.837, 8.553], [10.272, 5.943, 0.349]]}}, "structure_relaxed_by_dft": {"cubic_cell_side_angstrom": 11.042, "positions_angstrom": {"Hf": [[2.584, 10.783, 4.008], [0.921, 10.313, 6.9], [7.425, 1.559, 3.469], [6.175, 6.381, 8.578], [3.381, 7.77, 9.268], [9.264, 2.988, 8.522], [4.844, 4.429, 3.201], [4.321, 10.019, 0.572], [7.365, 4.23, 0.425], [7.479, 1.058, 0.365], [2.714, 1.637, 1.451], [10.547, 11.001, 2.074], [3.701, 4.951, 6.319], [1.675, 2.615, 8.661], [4.787, 6.91, 1.326], [6.757, 9.988, 9.216], [3.676, 0.138, 8.682], [6.702, 6.664, 4.905], [10.178, 5.159, 5.383], [5.577, 3.033, 8.816], [1.638, 2.981, 4.872], [6.185, 0.787, 6.542], [9.252, 7.485, 2.605], [7.141, 3.838, 5.971], [9.921, 0.097, 9.618], [10.841, 2.787, 0.398], [3.93, 8.685, 6.121], [9.956, 1.202, 5.496], [6.077, 9.526, 3.534]], "O": [[5.465, 5.053, 5.319], [8.197, 5.21, 4.598], [1.861, 6.383, 8.808], [0.713, 1.809, 1.911], [3.632, 2.295, 8.92], [7.1, 5.958, 6.852], [8.362, 10.125, 10.408], [4.878, 6.718, 10.276], [2.547, 9.273, 8.049], [1.233, 10.254, 2.776], [10.616, 9.642, 8.382], [9.206, 3.772, 10.512], [9.579, 9.332, 2.307], [8.753, 5.874, 1.062], [7.17, 8.075, 8.891], [3.82, 3.249, 1.698], [7.521, 10.471, 7.378], [7.017, 0.029, 2.242], [4.686, 4.779, 8.094], [0.992, 4.962, 4.55], [1.118, 0.902, 5.475], [0.111, 10.502, 0.109], [2.215, 3.48, 6.794], [5.931, 8.45, 5.486], [7.716, 2.662, 1.735], [3.151, 6.77, 5.676], [10.927, 1.929, 9.629], [4.386, 10.698, 6.69], [5.384, 2.647, 6.55], [1.818, 2.76, 10.822], [3.269, 5.885, 2.128], [10.225, 6.897, 4.174], [5.444, 6.454, 3.317], [2.038, 9.402, 5.51], [1.76, 0.711, 8.082], [9.539, 1.174, 0.709], [3.079, 0.323, 10.732], [9.393, 0.918, 3.531], [6.814, 4.813, 9.628], [10.241, 10.231, 5.791], [9.131, 4.115, 6.81], [3.355, 4.062, 4.498], [4.641, 9.482, 9.486], [5.64, 0.805, 8.574], [2.632, 1.728, 3.593], [5.804, 5.104, 1.308], [4.099, 9.363, 4.11], [7.332, 2.939, 7.86], [10.836, 6.269, 7.035], [3.82, 0.046, 2.195], [0.279, 4.185, 8.615], [6.255, 2.602, 10.715], [0.256, 4.749, 0.797], [5.97, 10.88, 10.947], [3.234, 8.257, 0.357], [7.559, 8.048, 3.567], [8.314, 1.371, 9.508], [5.512, 8.741, 1.722], [10.026, 1.365, 7.502], [10.79, 7.251, 1.125], [10.404, 6.309, 9.764], [7.93, 1.868, 5.522], [4.583, 7.449, 7.705], [6.278, 3.187, 3.903], [6.206, 0.203, 4.597], [10.634, 3.056, 4.977]], "Pb": [[8.927, 8.673, 6.886], [2.868, 4.747, 0.158], [0.774, 8.564, 10.603], [1.738, 6.942, 3.76]], "Si": [[0.343, 5.82, 8.488], [10.254, 5.904, 0.327]]}}, "run_times": ["melt and quench on the learned potential PET-MAD-S 1.6 (with VASP's single points, to correct its pressure), 6 runs (100 to 101 atoms): 3,906 to 8,956 s each on 4 vCPUs (AMD EPYC, Intel Xeon).", "r²SCAN+rVV10 relaxation in VASP, 6 runs (100 to 101 atoms): 394 to 1,615 s each on 16 vCPUs (AMD EPYC, Intel Xeon).", "r²SCAN response to a field in VASP, 4 runs (100 to 101 atoms): 1,099 to 2,456 s each on 16 vCPUs (AMD EPYC, Intel Xeon).", "r²SCAN+rVV10 force constants in VASP, 4 runs (100 to 101 atoms): 523 to 1,392 s each on 16 vCPUs (AMD EPYC, Intel Xeon).", "r²SCAN+rVV10 elastic constants in VASP, 6 runs (100 to 101 atoms): 1,023 to 1,845 s each on 16 vCPUs (AMD EPYC).", "HSE06 levels in VASP, 4 runs (100 to 101 atoms): 313 to 483 s each on 16 vCPUs (AMD EPYC, Intel Xeon).", "r²SCAN optical spectrum in VASP, 4 runs (100 to 101 atoms): 576 to 1,208 s each on 16 vCPUs (AMD EPYC, Intel Xeon)."]}